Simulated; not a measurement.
{"formula": "Cs2RbSrBr5", "space_group": "Immm", "property": "orbital make-up of the electronic states", "method": {"name": "r²SCAN+rVV10, with Löwdin's projections of the states", "program": "our DFT code", "known_error": "In our tests on 61 crystals, our DFT code and VASP agreed within 0.05 eV on a centre and 1 point on a share nine times in ten, but another choice of orbitals often changes a share by 10 to 60% of itself, and typically moves a centre by 0.1 eV, or by 0.3 for an early metal's d and 0.7 for a metal's p."}, "notes": ["Our DFT code projects the states on free atoms' orbitals, made orthogonal by Löwdin's method, and our own script averages over energy, so counts and shares are approximate.", "A shell's centre is the mean energy of the middle 80% of its filled states, over all its element's atoms, and its marks are the means around their 10% and 90% points. Its count includes its share of the bonds, so a formally empty shell has one too.", "Energies are from the valence-band top, and states are counted down to −17 eV. A shell may have gaps between its marks, so its centre is a mean and needn't be a level. Weight in a distant band can pull a mark far out, and the centre too.", "The shares of the highest filled and the lowest empty state are means over any states that are degenerate with them. Those within 0.3 eV can differ, since a flatter band nearby can outweigh that state.", "The empty d shell of Sr is projected on for the shares, and not for the counts.", "The empty d shell of Cs isn't projected on, so the other atoms' shares take in part of that weight.", "The d shell of Sr is wide enough to take in part of the neighbours' states, so its weight in the filled states can be too high.", "These states are calculated without spin–orbit coupling, which would split Br 4p, Cs 5p and Rb 4p.", "The remaining notes are on the crystal's structure and ground state.", "The gap of a halide in r²SCAN+rVV10 is typically 25 to 35% too narrow, by our tests."], "caution": "Some of these results are doubtful; see the notes after them.", "values": {"filled_shells": {"Cs 5p": {"electrons_per_atom": 6.0, "centre_eV": -6.76, "lower_mark_eV": -6.8, "upper_mark_eV": -6.7}, "Rb 4p": {"electrons_per_atom": 6.0, "centre_eV": -10.05, "lower_mark_eV": -10.1, "upper_mark_eV": -10.0}, "Br 4p": {"electrons_per_atom": 5.8, "centre_eV": -0.93, "lower_mark_eV": -1.8, "upper_mark_eV": -0.3}}, "shares_within_0.3_eV_of_the_valence_band_top_percent": {"Br 4p": 98, "Sr 4d": 1, "the rest": 1}, "shares_within_0.3_eV_of_the_conduction_band_bottom_percent": {"Br 4p": 2, "Sr 4d": 1, "the rest": 97}, "shares_of_the_highest_filled_state_percent": {"Br 4p": 99, "the rest": 1}, "shares_of_the_lowest_empty_state_percent": {"Sr 4d": 1, "the rest": 99}}, "structure": {"cell": {"a": 5.738, "b": 8.081, "c": 17.344}, "sites": [["Cs", "4i", 0, 0, 0.2949], ["Rb", "2b", 0, 0.5, 0.5], ["Sr", "2d", 0.5, 0, 0.5], ["Br", "2c", 0.5, 0.5, 0], ["Br", "8l", 0, 0.2427, 0.1252]], "relaxed_in": "r²SCAN+rVV10", "starting_structure": "a calculated one from the Alexandria database"}, "ground_state": {"method": "r²SCAN+rVV10", "program": "our DFT code", "energy_above_hull_meV_per_atom": 87, "magnetic_order": "none"}, "notes_on_the_results": {"notes": ["The highest energy at which Cs 5p holds most of the states is −6.64 eV, and the next band begins 4.05 eV above that. The highest energy at which Rb 4p holds most of the states is −9.99 eV, and the next band begins 3.10 eV above that.", "The rest of the states lies in shells that aren't named, such as most elements' outer s, or in no orbital, as between the atoms. At the conduction-band bottom it is so large that the named shells are a poor description. Most metals' empty p shells aren't projected on, so their neighbours' counts and shares take in part of that weight."]}, "run_times": {"this_property": ["Our DFT code, r²SCAN+rVV10 single point with density of states, 2 runs (9 atoms, 5×5×5 k-mesh, 10×10×10 k-mesh for the density of states): 17 to 41 s each on 16 vCPUs.", "Of these, the runs added for the analysis of the shells (methods run: r²SCAN+rVV10) used 11 vCPU-minutes.", "Of these, the runs added for the analysis of the band edges (methods run: r²SCAN+rVV10) used 4.5 vCPU-minutes.", "A calculation may also rest on runs that weren't added for it."]}}